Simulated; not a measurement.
{"formula": "MgZr12Al3", "space_group": "P4/mmm", "property": "optical response and colour of a metal", "method": {"name": "r²SCAN", "program": "dft", "known_error": "In our tests on 21 metals, its reflectance near 633 nm missed the measured one by 4 percentage points in the median, but by 19 to 28 in copper, TiN and AuAl₂, and in an earlier test by 38 in VN."}, "notes": ["The spectrum is that of independent particles, without local fields or spin–orbit coupling. The free electrons' damping isn't calculated, but taken as 0.1 eV. The transitions between bands are smeared by 0.1 eV, and their lifetimes, which would smooth peaks and dips, are left out.", "A reflectance is a flat surface's at normal incidence, and the colour is that of its mirror reflection in daylight. They and ε are means over polarisations. The film is free-standing and has that mean ε, and the sunlight is AM1.5G. The sphere is far smaller than the wavelength, and a value for a range is a mean over photon energy. The dip is the lowest clear local minimum from 390 to 750 nm, and its place is only rough.", "The lowest plasmon is taken as the first energy at which ε₁ rises through zero with an ε₂ under 2, or under 5 if that zero is sharp. The strongest peak of energy loss can lie far higher. Over 8 eV ε₁ often grazes zero, so the plasmon can be many eV wide, and another zero could have counted. Its energy hasn't been tested against measurement."], "values": {"unscreened_plasma_energy_of_free_electrons_eV": 2.99, "polarisation_of_plasmon_and_onset": "none, as they are those of the mean ε", "lowest_plasmon_eV": 15.95, "interband_onset_eV": null, "reflectance_percent": {"450 nm": 54, "550 nm": 57, "633 nm": 56, "650 nm": 56}, "permittivity_at_633_nm": {"ε1": -0.58, "ε2": 22}, "dip_in_reflectance": {"wavelength_nm": 410, "reflectance_percent": 53}, "interband_ε2": {"0.5 eV": 77, "0.75 eV": 65, "1 eV": 51, "1.25 eV": 40, "1.5 eV": 31, "2 eV": 22, "3 eV": 16, "5 eV": 5.9}, "plasmonic_quality_−ε1/ε2_at_633_nm": 0.03, "colour_CIELAB": {"L*": 80, "a*": -2, "b*": 2, "C*": 3}, "sunlight_absorbed_by_an_opaque_piece_percent": 38, "daylight_through_a_10_nm_film_percent": 20, "width_of_hyperbolic_range_eV": 0.0, "absorption_of_a_small_sphere_in_water_um2_per_um3": {"400 to 700 nm": 14, "700 to 1350 nm": 4.2}, "mean_interband_ε2_from_800_to_2500_nm": 52}, "structure": {"cell": {"a": 4.404, "c": 17.587}, "sites": [["Mg", "1a", 0, 0, 0], ["Zr", "1c", 0.5, 0.5, 0], ["Zr", "1d", 0.5, 0.5, 0.5], ["Zr", "2h", 0.5, 0.5, 0.2533], ["Zr", "4i", 0, 0.5, 0.1301], ["Zr", "4i", 0, 0.5, 0.3764], ["Al", "1b", 0, 0, 0.5], ["Al", "2g", 0, 0, 0.2517]], "relaxed_in": "r²SCAN", "starting_structure": "a calculated one from the Alexandria database"}, "ground_state": {"method": "r²SCAN", "program": "dft", "energy_above_hull_meV_per_atom": 12, "magnetic_order": "none"}, "notes_on_the_results": {"notes": ["The mean ε₁ first rises through zero at 0.53 eV, but with an ε₂ of 81 that is too damped to count as a plasmon. The lowest zero that is sharp, or has little loss, is the plasmon at 15.95 eV.", "Up to 8 eV, the mean ε₂ of the transitions between bands has a local peak of 7.5 at 6.9 eV. It is already over 1 at 0.3 eV, the lowest energy that is looked at, so no onset is given. A clear window, in which it stays under 1 just above the plasmon, is looked for only where the plasmon lies under 5 eV.", "At 633 nm, depending on the polarisation, it reflects 55% across c and 58% along c, a contrast of 3 points.", "The absorption of a small sphere of it in water has no strong, clear peak between 0.5 and 5 eV, but rises to 89 μm² per μm³ by 5 eV. The sphere's plasmon needs ε₁ near −3.5 and a small ε₂.", "From 6.60 eV to 6.74 eV, ε₁ is negative for one polarisation and positive for another, and that is the widest of several such stretches. But to count as hyperbolic it has to be larger in size than ε₂ in both, and no such range is 0.05 eV wide. Within that stretch it comes nearest at 6.71 eV, where ε is −0.34 + 6.8i across c and 0.41 + 7.5i along c."]}, "run_times": {"this_property": ["r²SCAN single point with independent-particle optics (16 atoms, 196 k-points, 98-point k-mesh for the optics, 240 bands, k·p interpolation between the k-points): 2.2 min on 4 vCPUs (AMD EPYC)."]}}